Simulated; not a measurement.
{"material": "amorphous SiO₂/largely crystalline HfO₂ with an oxide layer of 50% In and 50% Sn", "family": "dipole layers between amorphous silica and largely crystalline hafnia", "design": {"dopant": "Sn", "codopant": "In", "share": 50}, "added_cations_1e14_per_cm2": {"In": 3.63, "Sn": 3.63}, "method": "Learned potentials made this structure. NEP89 quenched the two films, and PET-MAD relaxed them, and then, with every mass set to 25 u, melted the middle of the stack at 5000 K, held it at 3200 K for 4.5 ps, cooled it to 1400 K in 9 ps and then to 100 K, and relaxed it. r²SCAN at 500 eV (PAW, Γ point, dipole correction) then relaxed it for up to 12 steps, towards 0.12 eV/Å. Atoms tagged 0 stayed where the potentials put them, and those tagged 2 moved as one body. The undoped stacks' and crystalline oxides' values were calculated beforehand in the DFT code, with the same PAW files. A threshold shift is the vacuum step of a blank, which is the same stack with a layer of HfO₂, less this stack's.", "check_against_measurements": "This method missed its check: for six elements, differences between mean shifts were 0.32 V off, where 0.25 was allowed and predicting no change gives 0.44. That supports a large change's direction, and not its size. The other quantities are unchecked. No measured shift was compared for In. No measured shift was compared for Sn.", "limits": "There is no silicon channel, gate metal or fixed charge, and the layer was put at the interface by hand. The potentials have no explicit long-range electrostatics. PET-MAD's energies favour large dipoles more than r²SCAN's do, so it probably exaggerates differences between layers. The slab's free faces can set its gap. The melt's height is fixed by an assumed volume for each oxide, which the added thickness mostly repeats.", "note": "This is one small glass. Its step scatters from glass to glass by 0.6 to 1.2 V, depending on the layer, so only the mean of many is a prediction. A state's shares are as the DFT code divides it among the atoms, and another division would give other shares.", "zero_of_the_shifts": "The blank only adds HfO₂ to HfO₂, which should shift nothing, yet its vacuum step lies 0.26 ± 0.05 V from that of the stack with no layer, for an unknown cause. So the zero of these shifts is unsure by about that much, and those from the blank were mostly more negative than the measured ones. This layer's mean shift is negative from the blank and positive from the stack with no layer, so the calculation doesn't show which way it moves a threshold.", "threshold_shift_of_all_cells_V": {"mean": -0.106, "standard_error": 0.069, "cells": 125, "mean_from_the_stack_with_no_layer": 0.149}, "r2SCAN": {"vacuum_step_hafnia_less_silica_eV": -1.486, "slab_gap_eV": 2.695, "highest_filled_state_shares": {"O": 0.95, "Si": 0.0, "Hf": 0.04, "In": 0.0, "Sn": 0.0}, "lowest_empty_state_shares": {"O": 0.59, "Si": 0.03, "Hf": 0.03, "In": 0.13, "Sn": 0.21}, "threshold_shift_V": -0.438, "largest_force_left_eV_per_angstrom": 0.041, "dopants": {"In": {"effective_coordination_number": 4.33, "oxygen_bond_angstrom": 2.096, "share_of_its_oxygens_on_Si": 0.5, "share_of_its_oxygens_on_Hf": 0.36}, "Sn": {"effective_coordination_number": 5.23, "oxygen_bond_angstrom": 2.053, "share_of_its_oxygens_on_Si": 0.35, "share_of_its_oxygens_on_Hf": 0.41}}, "Si_O_Si_bridges": 42, "oxygens_on_one_Si": 12, "O_O_bonds": 0}, "structure_from_the_learned_potentials": {"cell_angstrom": [10.5, 10.5, 29.0], "elements": "O O O O O Si O Si O O O O Si O Si O Si O Si O O O O Si O Si Si Si O Si O O O Si O Si Si O Si Si O O Si O O Si O Si O O O O O O O Si Si O O O O Si O O O O O O Si O O Si O O O O Hf O Hf Hf Hf Hf O O O O O O O Hf O O O O O O Hf O Hf Hf O O O O O O Hf O O O O Hf O Hf O O O Hf O Hf O O O O Hf O O O O O Hf Hf Hf O O Hf Hf O O Hf O Hf Hf Hf In O O Sn O Sn O O O O O Sn O O In O In In Sn O O O", "tags": "1110100010101001100111111110100100011111110100100011001110100000010000101121112222212122212111212212111121221121212122222211221222121111121121121111111111111111111111", "positions_angstrom": [[3.981, 1.799, 10.354], [2.732, 7.5, 9.705], [8.269, 5.505, 12.392], [7.817, 4.798, 7.934], [0.036, 4.003, 12.042], [1.522, 1.25, 6.183], [5.402, 3.393, 7.677], [4.64, 0.647, 6.314], [6.26, 2.714, 14.448], [2.52, 8.545, 5.363], [4.024, 4.915, 9.65], [1.077, 5.396, 6.664], [4.489, 0.551, 9.414], [9.558, 6.74, 7.895], [8.636, 4.002, 6.778], [9.514, 0.946, 9.272], [5.031, 6.399, 12.889], [3.071, 0.876, 6.069], [10.462, 2.067, 8.536], [6.185, 7.17, 12.035], [4.312, 7.141, 14.135], [7.748, 6.673, 9.964], [6.374, 0.135, 15.266], [0.391, 4.305, 10.519], [0.028, 1.106, 11.703], [10.203, 8.463, 12.222], [5.55, 1.497, 15.294], [1.106, 8.886, 6.08], [0.346, 7.147, 13.086], [4.436, 5.568, 5.682], [0.708, 10.421, 5.62], [0.688, 2.949, 9.688], [4.964, 9.688, 5.681], [10.241, 6.297, 6.476], [1.336, 2.779, 5.578], [6.603, 0.965, 11.312], [3.064, 6.037, 10.382], [8.053, 0.18, 11.439], [3.868, 1.588, 11.999], [9.524, 0.257, 10.745], [3.775, 6.164, 11.844], [9.633, 4.996, 9.792], [2.011, 4.146, 6.21], [10.249, 9.25, 10.772], [1.316, 8.785, 7.707], [4.153, 4.334, 8.162], [2.66, 0.484, 12.227], [5.995, 3.208, 6.153], [0.04, 7.7, 5.698], [4.352, 5.691, 7.303], [1.623, 5.345, 10.504], [0.615, 6.108, 18.133], [7.597, 3.036, 6.047], [9.241, 5.176, 5.808], [3.158, 10.092, 9.394], [1.138, 0.562, 12.738], [7.705, 6.836, 11.598], [9.753, 3.099, 7.519], [8.65, 8.013, 12.174], [5.626, 4.54, 5.288], [3.855, 8.33, 7.602], [4.02, 8.399, 5.972], [4.667, 7.1, 5.236], [5.421, 1.825, 5.549], [1.115, 1.322, 7.728], [5.901, 0.123, 10.1], [2.792, 3.655, 7.563], [5.012, 0.698, 7.898], [2.661, 8.774, 8.624], [3.067, 4.83, 5.168], [3.438, 2.915, 12.804], [8.626, 5.834, 8.864], [3.965, 1.351, 15.067], [9.049, 9.329, 14.652], [2.215, 2.084, 23.831], [2.195, 0.463, 20.168], [5.695, 7.183, 18.01], [7.71, 2.617, 19.073], [7.465, 8.481, 23.404], [2.213, 5.895, 22.308], [0.464, 8.482, 23.406], [0.465, 3.231, 23.406], [7.465, 7.008, 22.016], [5.752, 2.26, 16.757], [0.464, 9.733, 21.822], [6.732, 8.104, 16.601], [0.465, 1.76, 22.016], [5.716, 7.336, 23.83], [0.465, 4.483, 21.823], [7.823, 9.707, 16.184], [9.212, 9.775, 23.777], [2.136, 8.443, 19.528], [2.162, 5.729, 20.201], [9.598, 6.276, 15.328], [9.213, 2.084, 23.83], [7.659, 6.993, 18.798], [3.965, 8.481, 23.407], [7.463, 1.759, 22.016], [5.884, 1.665, 18.663], [5.714, 5.895, 22.308], [9.646, 8.4, 17.029], [8.936, 1.156, 16.484], [5.709, 5.78, 20.109], [7.518, 10.401, 18.243], [2.214, 7.335, 23.832], [9.192, 5.332, 20.263], [5.713, 0.646, 22.305], [9.214, 7.334, 23.831], [5.633, 0.416, 20.218], [3.996, 8.496, 17.841], [3.962, 4.481, 21.825], [9.196, 1.409, 18.477], [7.464, 9.732, 21.82], [3.932, 4.712, 19.717], [3.962, 9.731, 21.823], [2.515, 3.424, 19.124], [2.212, 9.776, 23.78], [2.214, 0.646, 22.306], [0.465, 7.009, 22.017], [9.214, 0.646, 22.305], [5.714, 2.085, 23.831], [5.714, 4.527, 23.782], [7.028, 2.525, 11.21], [9.505, 8.276, 19.864], [7.464, 3.231, 23.406], [3.964, 1.759, 22.017], [9.206, 0.316, 20.193], [3.964, 7.008, 22.02], [7.462, 4.482, 21.823], [2.211, 4.526, 23.783], [7.393, 4.681, 19.372], [9.214, 5.895, 22.307], [7.686, 9.052, 19.828], [1.089, 1.546, 14.033], [6.375, 5.26, 17.408], [2.015, 1.691, 18.327], [3.985, 9.693, 19.58], [9.214, 4.524, 23.779], [0.498, 0.252, 18.164], [2.362, 7.227, 17.965], [5.715, 9.777, 23.779], [0.45, 4.626, 19.583], [0.476, 9.556, 19.794], [3.964, 3.23, 23.407], [10.129, 2.33, 15.351], [5.35, 0.956, 12.42], [3.848, 5.939, 18.044], [9.174, 6.498, 17.465], [0.629, 9.528, 13.149], [10.033, 5.169, 13.559], [1.511, 2.42, 16.42], [5.727, 8.455, 19.658], [8.93, 4.604, 17.899], [0.142, 2.705, 18.994], [3.678, 4.37, 15.548], [10.473, 8.1, 15.154], [1.775, 7.545, 15.935], [3.917, 0.823, 18.294], [5.737, 4.34, 15.717], [1.316, 4.571, 14.415], [2.722, 6.06, 14.722], [7.224, 3.668, 12.858], [2.666, 2.826, 14.694], [8.938, 3.627, 14.289], [5.379, 3.355, 19.446], [5.77, 5.091, 13.563]]}, "structure_after_r2SCAN": {"cell_angstrom": [10.5, 10.5, 29.0], "elements": "O O O O O Si O Si O O O O Si O Si O Si O Si O O O O Si O Si Si Si O Si O O O Si O Si Si O Si Si O O Si O O Si O Si O O O O O O O Si Si O O O O Si O O O O O O Si O O Si O O O O Hf O Hf Hf Hf Hf O O O O O O O Hf O O O O O O Hf O Hf Hf O O O O O O Hf O O O O Hf O Hf O O O Hf O Hf O O O O Hf O O O O O Hf Hf Hf O O Hf Hf O O Hf O Hf Hf Hf In O O Sn O Sn O O O O O Sn O O In O In In Sn O O O", "tags": "1110100010101001100111111110100100011111110100100011001110100000010000101121112222212122212111212212111121221121212122222211221222121111121121121111111111111111111111", "positions_angstrom": [[3.91, 1.837, 10.275], [2.714, 7.511, 9.7], [8.162, 5.554, 12.285], [7.817, 4.798, 7.934], [-0.014, 4.015, 12.03], [1.522, 1.25, 6.183], [5.402, 3.393, 7.677], [4.64, 0.647, 6.314], [6.102, 2.751, 14.272], [2.52, 8.545, 5.363], [4.013, 4.933, 9.648], [1.077, 5.396, 6.664], [4.432, 0.562, 9.387], [9.558, 6.74, 7.895], [8.636, 4.002, 6.778], [9.447, 0.969, 9.209], [4.938, 6.472, 12.84], [3.071, 0.876, 6.069], [10.462, 2.067, 8.536], [6.064, 7.212, 11.926], [4.234, 7.225, 14.087], [7.702, 6.706, 9.893], [6.132, 0.161, 15.04], [0.363, 4.298, 10.511], [-0.071, 1.119, 11.618], [10.075, 8.497, 12.15], [5.336, 1.541, 15.071], [1.106, 8.886, 6.08], [0.211, 7.175, 12.964], [4.436, 5.568, 5.682], [0.708, 10.421, 5.62], [0.676, 2.938, 9.695], [4.964, 9.688, 5.681], [10.241, 6.297, 6.476], [1.336, 2.779, 5.578], [6.496, 1.001, 11.272], [3.017, 6.039, 10.359], [7.96, 0.242, 11.398], [3.741, 1.641, 11.917], [9.417, 0.278, 10.674], [3.659, 6.179, 11.848], [9.597, 4.992, 9.808], [2.011, 4.146, 6.21], [10.126, 9.266, 10.697], [1.316, 8.785, 7.707], [4.153, 4.334, 8.162], [2.554, 0.514, 12.146], [5.995, 3.208, 6.153], [0.04, 7.7, 5.698], [4.352, 5.691, 7.303], [1.581, 5.344, 10.444], [0.292, 6.184, 17.933], [7.597, 3.036, 6.047], [9.241, 5.176, 5.808], [3.111, 10.107, 9.377], [1.033, 0.582, 12.655], [7.594, 6.893, 11.515], [9.753, 3.099, 7.519], [8.512, 8.076, 12.111], [5.626, 4.54, 5.288], [3.855, 8.33, 7.602], [4.02, 8.399, 5.972], [4.667, 7.1, 5.236], [5.421, 1.825, 5.549], [1.115, 1.322, 7.728], [5.804, 0.092, 10.112], [2.792, 3.655, 7.563], [5.012, 0.698, 7.898], [2.661, 8.774, 8.624], [3.067, 4.83, 5.168], [3.254, 2.987, 12.655], [8.626, 5.834, 8.864], [3.748, 1.428, 14.86], [8.879, 9.397, 14.508], [1.914, 2.184, 23.61], [1.881, 0.571, 19.959], [5.404, 7.25, 17.831], [7.41, 2.7, 18.866], [7.163, 8.581, 23.183], [1.912, 5.995, 22.088], [0.163, 8.582, 23.186], [0.163, 3.331, 23.185], [7.164, 7.108, 21.795], [5.526, 2.287, 16.55], [0.162, 9.833, 21.601], [6.486, 8.152, 16.423], [0.164, 1.86, 21.796], [5.414, 7.436, 23.609], [0.164, 4.583, 21.603], [7.563, 9.758, 15.991], [8.911, 9.875, 23.557], [1.84, 8.558, 19.371], [1.884, 5.88, 19.932], [9.365, 6.38, 15.181], [8.912, 2.184, 23.609], [7.368, 7.088, 18.626], [3.664, 8.581, 23.186], [7.162, 1.858, 21.795], [5.593, 1.737, 18.461], [5.412, 5.995, 22.087], [9.389, 8.478, 16.905], [8.651, 1.224, 16.269], [5.411, 5.867, 19.892], [7.236, 10.471, 18.02], [1.913, 7.434, 23.612], [8.907, 5.417, 20.048], [5.412, 0.746, 22.085], [8.913, 7.434, 23.611], [5.355, 0.488, 20.003], [3.692, 8.533, 17.685], [3.661, 4.581, 21.604], [8.893, 1.499, 18.258], [7.162, 9.832, 21.6], [3.65, 4.777, 19.506], [3.661, 9.831, 21.602], [2.176, 3.521, 18.983], [1.91, 9.876, 23.56], [1.912, 0.746, 22.086], [0.163, 7.109, 21.796], [8.913, 0.746, 22.084], [5.413, 2.185, 23.61], [5.412, 4.627, 23.562], [6.898, 2.56, 11.106], [9.204, 8.371, 19.707], [7.163, 3.33, 23.186], [3.663, 1.859, 21.796], [8.901, 0.415, 19.974], [3.662, 7.107, 21.799], [7.161, 4.582, 21.602], [1.91, 4.626, 23.562], [7.107, 4.749, 19.177], [8.913, 5.995, 22.087], [7.383, 9.14, 19.632], [0.939, 1.586, 13.926], [6.109, 5.322, 17.268], [1.721, 1.779, 18.161], [3.688, 9.771, 19.37], [8.912, 4.624, 23.559], [0.206, 0.353, 17.943], [2.07, 7.234, 17.903], [5.413, 9.876, 23.559], [0.157, 4.697, 19.374], [0.162, 9.65, 19.579], [3.663, 3.33, 23.187], [9.939, 2.349, 15.193], [5.224, 1.025, 12.365], [3.58, 5.977, 17.826], [8.86, 6.578, 17.285], [0.517, 9.554, 13.072], [9.893, 5.242, 13.47], [1.297, 2.535, 16.263], [5.43, 8.54, 19.462], [8.631, 4.678, 17.694], [-0.17, 2.79, 18.783], [3.538, 4.444, 15.374], [10.288, 8.182, 15.075], [1.566, 7.608, 15.834], [3.622, 0.9, 18.097], [5.592, 4.369, 15.561], [1.173, 4.699, 14.333], [2.595, 6.176, 14.617], [7.111, 3.728, 12.736], [2.474, 2.938, 14.543], [8.778, 3.704, 14.181], [5.066, 3.414, 19.241], [5.698, 5.172, 13.488]]}, "run_times": ["melt and quench of 2 cells with the learned potential PET-MAD, 64 runs (166 atoms): 2,500 to 6,075 s each on 4 vCPUs (AMD EPYC, Intel Xeon).", "r²SCAN relaxation, 127 runs (166 atoms): 131 to 1,155 s each on 16 vCPUs (AMD EPYC, Intel Xeon).", "HSE06 single point, 4 runs (166 atoms): 437 to 1,219 s each on 16 vCPUs (AMD EPYC, Intel Xeon)."]}